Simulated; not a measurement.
{"formula": "TiSe3", "space_group": "P2_1/m", "property": "Seebeck coefficient against doping and temperature", "of": {"carriers": "electrons"}, "method": {"name": "Boltzmann equation at a constant relaxation time, on r²SCAN's bands with spin–orbit coupling and without rVV10", "program": "The DFT code and BoltzTraP2 26.3.1", "known_error": "In our tests on six undoped semimetals at 300 K, it had the wrong sign in four, and missed the measured coefficients by 9 to 177 μV/K. In later tests with the DFT code on ScAs and WSi₂, whose bands overlap by over 1 eV, it had the right signs, and missed their small coefficients by up to 7 μV/K. In our tests on 18 doped crystals with gaps under 1 eV in r²SCAN, it missed 76 measured coefficients by 24 μV/K in the median, and nine in ten by under 100. Our checks add no k-points between the lines that a note describes, so a value can occasionally be off by several times what they show, above all where many bands cross near an edge, as in a supercell."}, "notes": ["Each mass is that of one parabolic band with as many electrons and the same conductivity or Seebeck coefficient. Those are of the electrons alone, and count the undoped crystal's own among them.", "While one sign of carrier conducts, the coefficient depends on how the relaxation time changes with energy, and not on its length. The second set of values has scattering in proportion to the density of states, which in doped crystals missed measurements by more, nearly always falling short, and sometimes had the wrong sign.", "Doping only moves the Fermi level in the static crystal's bands, which is crude at 10²¹ per cm³. Phonon drag and polarons are left out, and whether the crystal can be so doped or so heated isn't calculated."], "caution": "Some of these results are doubtful; see the notes after them.", "values": {"net_doping_per_cm3": [1e+18, 1e+19, 1e+20, 1e+21], "seebeck_coefficient_microvolt_per_K": {"300 K": [-184, -350, -222, -67], "600 K": [-134, -161, -251, -126], "900 K": [-120, -128, -187, -160]}, "seebeck_coefficient_with_scattering_by_density_of_states_microvolt_per_K": {"300 K": [72, -202, -179, -39], "600 K": [25, 4, -146, -86], "900 K": [5, -1, -61, -120]}, "seebeck_coefficient_by_axis_microvolt_per_K": {"best conducting": {"300 K": [-286, -372, -221, -64], "600 K": [-230, -245, -269, -126], "900 K": [-223, -227, -247, -162]}, "second": {"300 K": [218, -138, -270, -85], "600 K": [143, 120, -131, -141], "900 K": [131, 124, 41, -161]}, "third": {"300 K": [-323, -334, -168, -62], "600 K": [-201, -214, -227, -94], "900 K": [-149, -154, -186, -119]}}, "conductivity_over_relaxation_time_1e18_per_ohm_m_s": {"300 K": [0.34, 0.67, 5.6, 53], "600 K": [3.2, 3.4, 6.4, 51], "900 K": [8.8, 8.9, 11, 50]}, "conductivity_over_relaxation_time_by_axis_1e18_per_ohm_m_s": {"best conducting": {"300 K": [0.75, 1.7, 15, 140], "600 K": [6.9, 7.4, 16, 130], "900 K": [18, 19, 25, 130]}, "second": {"300 K": [0.21, 0.17, 1.2, 18], "600 K": [2.4, 2.3, 2.3, 18], "900 K": [7.5, 7.3, 6.5, 18]}, "third": {"300 K": [0.052, 0.13, 0.97, 5.1], "600 K": [0.33, 0.36, 0.77, 4.7], "900 K": [0.76, 0.78, 1.0, 4.1]}}, "undoped_seebeck_coefficient_microvolt_per_K": {"300 K": -134, "600 K": -132, "900 K": -119}, "undoped_seebeck_coefficient_with_scattering_by_density_of_states_microvolt_per_K": {"300 K": 109, "600 K": 27, "900 K": 5}, "undoped_seebeck_coefficient_by_axis_microvolt_per_K": {"best conducting": {"300 K": -247, "600 K": -228, "900 K": -222}, "second": {"300 K": 245, "600 K": 145, "900 K": 131}, "third": {"300 K": -304, "600 K": -199, "900 K": -148}}, "undoped_conductivity_over_relaxation_time_1e18_per_ohm_m_s": {"300 K": 0.32, "600 K": 3.2, "900 K": 8.7}, "undoped_conductivity_over_relaxation_time_by_axis_1e18_per_ohm_m_s": {"best conducting": {"300 K": 0.7, "600 K": 6.8, "900 K": 18}, "second": {"300 K": 0.23, "600 K": 2.5, "900 K": 7.5}, "third": {"300 K": 0.047, "600 K": 0.33, "900 K": 0.76}}, "undoped_carriers_of_each_sign_per_cm3": {"300 K": 3.3e+18, "600 K": 3.7e+19, "900 K": 1.1e+20}, "fermi_level_above_the_conduction_band_bottom_eV": {"300 K": [-0.08, -0.06, 0.01, 0.14], "600 K": [-0.1, -0.1, -0.04, 0.12], "900 K": [-0.12, -0.12, -0.08, 0.1]}, "conductivity_mass_in_electron_masses": {"300 K": [0.5, 0.5, 0.5, 0.54], "600 K": [0.52, 0.52, 0.53, 0.55], "900 K": [0.55, 0.55, 0.55, 0.58]}, "seebeck_mass_in_electron_masses": {"300 K": [2.5, 2.5, 2.5, 2.3], "600 K": [2.4, 2.4, 2.4, 2.4], "900 K": [2.4, 2.4, 2.4, 2.3]}, "highest_power_factor_over_relaxation_time_1e10_W_per_m_K2_s": {"300 K": 33, "600 K": 82, "900 K": 130}, "doping_at_that_power_factor_per_cm3": {"300 K": 3e+20, "600 K": 9e+20, "900 K": 1e+21}, "seebeck_coefficient_at_that_power_factor_microvolt_per_K": {"300 K": -147, "600 K": -136, "900 K": -160}, "gap_of_these_bands_eV": 0.14}, "structure": {"cell": {"a": 5.328, "b": 3.551, "c": 9.28, "beta": 97.81}, "sites": [["Ti", "2e", 0.2144, 0.25, 0.3443], ["Se", "2e", 0.0465, 0.25, 0.8203], ["Se", "2e", 0.6132, 0.25, 0.8277], ["Se", "2e", 0.7371, 0.25, 0.4504]], "relaxed_in": "r²SCAN+rVV10", "starting_structure": "a calculated one from the Alexandria database"}, "ground_state": {"method": "r²SCAN+rVV10", "program": "dft", "energy_above_hull_meV_per_atom": 11, "magnetic_order": "none"}, "notes_on_the_results": {"notes": ["The undoped crystal's own electrons and holes change the coefficient by 10 μV/K or more up to 10¹⁹ per cm³ at 300 K, up to 10²⁰ at 600 K and up to 10²⁰ at 900 K, and the second set's often at heavier doping and lower temperature too. Those values hang on the gap, and on giving electrons and holes the same relaxation time. r²SCAN usually makes a gap too narrow. HSE06 gives these bands a gap of 0.46 eV.", "The bands have a gap of 0.14 eV, against a gap of 0.18 eV without spin–orbit coupling. A narrow gap or an overlap can change much with the method, and these results with it.", "Within 0.3 eV of their bottom, the conduction bands have minima at the zone-boundary point k = (0.5, 0, 0) (one valley), at the zone-boundary point k = (0.5, 0, −0.5) (one valley), at the zone-boundary point k = (0, 0, 0.5) (one valley, 0.04 eV higher), at the zone-boundary point k = (0.5, 0, −0.5) (one valley, 0.10 eV higher) and further off at other points. Here k is in the reciprocal axes of the conventional cell. Valleys with a barrier of under 15 meV between them count as one. Where two bands cross, the interpolation can make the crossing look like a valley.", "The sums count the calculated bands' states within 1.2 eV of the band edges, with BoltzTraP2's limit on the Fermi function's argument (fd._FD_XMAX) set to 60. For the second set, our script finds the mean squared velocity at each energy in bins of 0.005 meV, on up to eight randomly shifted k-meshes.", "BoltzTraP2 interpolated the bands from 1,965 k-points that symmetry leaves distinct, and misses further points near the edges by about 3 meV. The crystal's lattice planes lie up to 9.2 Å apart, so each k-point near a band edge was put on a line of 16 across the zone, at right angles to those planes. As a check, the sums were repeated with lines of half as many, and with a Fourier series that is smoother from one line to the next, and on a coarser mesh of the interpolated bands, each time with other random shifts. That changes the given tables of Seebeck coefficients and conductivities by 2% or less, with a coefficient's size taken as at least 86 μV/K and at most 500.", "The undoped values hang on the gap, and the coefficient above all on the assumption that electrons and holes have the same relaxation time. At 300, 600 and 900 K the two sets disagree even in its sign, so the bands alone don't settle it.", "The values without an axis are for grains of all orientations side by side. In so low a symmetry the axes are the conductivity's principal ones, which are found anew at each doping and temperature. It can conduct under 5% as well along the third as it does at best, so the coefficient there is of little use, and a few carriers of the other sign can set it.", "The highest power factor is sought among the dopings of 10¹⁷ to 10²¹ per cm³ that give the coefficient the carriers' own sign, and leave the Fermi level within 0.5 eV of the gap. At 900 K it is still rising at one of those limits.", "The remaining notes are on the crystal's structure and ground state.", "In r²SCAN+rVV10, a gap as narrow as this crystal's is often half the real one, or less."]}, "run_times": {"this_property": ["r²SCAN single point, 2 runs (8 atoms): 6 s (60 k-points) and 12 s (224 k-points) on 4 vCPUs (Intel Xeon 6975P-C).", "r²SCAN single point with band energies, 2 runs (8 atoms, 140 k-points): 11 s (bands at 190 k-points) and 15 s (bands at 28 k-points) on 4 vCPUs.", "r²SCAN+SOC single point with band energies, 4 runs (8 atoms, 120 k-points): from 18 s (bands at 68 k-points) to 45 s (bands at 111 k-points) on 16 vCPUs, summing to 2.4 min.", "r²SCAN+SOC single point with band energies, 6 runs (8 atoms, 120 k-points): from 92 s to 2.9 min (both of those: bands at 215 k-points) on 4 vCPUs (Intel Xeon), summing to 13 min.", "BoltzTraP2, band interpolation and Boltzmann transport, 2 runs (8 atoms, 9 bands, 1,965 irreducible k-points): 1.7 to 2.6 min each on 16 vCPUs (AMD EPYC).", "BoltzTraP2, band interpolation and Boltzmann transport, 2 runs (8 atoms, 9 bands): 74 s (1,163 irreducible k-points) and 78 s (1,965 irreducible k-points) on 4 vCPUs (Intel Xeon).", "BoltzTraP2, band interpolation and search for valleys (8 atoms, 9 bands, 682 irreducible k-points): 24 s on 4 vCPUs (AMD EPYC).", "Together these used 2.9 vCPU-hours."]}}